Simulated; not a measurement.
{"formula": "Ni8Pt2Si", "space_group": "C2/m", "property": "plasma frequency and Fermi velocity", "method": {"name": "r²SCAN", "program": "The DFT code and BoltzTraP2 26.3.1", "known_error": "In our tests on 28 metals, its plasma frequencies missed the measured ones by 13% in the median and were mostly too high, most of all in the magnets Fe and FeSn, at 1.7 and 2.6 times the measured."}, "notes": ["BoltzTraP2 interpolated the bands from 9898 irreducible k-points. The sums over the Fermi surface are at 300 K, without spin–orbit coupling. The plasma frequency is Drude's, unscreened. All electrons are taken to have one mean free path λ, which isn't calculated. Correlations that make electrons heavier are left out.", "These are the figures of the magnetic order that is given, and can change much with that order.", "The remaining notes are on the crystal's structure and ground state.", "r²SCAN can give a metal moments that are too large, or that the real one lacks, and can choose the wrong order."], "structure": {"cell": {"a": 12.837, "b": 3.609, "c": 5.668, "beta": 106.2}, "sites": [["Ni", "4i", 0.0848, 0, 0.437], ["Ni", "4i", 0.1721, 0, 0.9094], ["Ni", "4i", 0.3697, 0, 0.8303], ["Ni", "4i", 0.4595, 0, 0.2707], ["Pt", "4i", 0.2786, 0, 0.3544], ["Si", "2a", 0, 0, 0]], "relaxed_in": "r²SCAN", "starting_structure": "a calculated one from the Alexandria database"}, "values": {"plasma_frequency_eV": 4.3, "rms_fermi_velocity_1e5_m_per_s": 2.95, "resistivity_times_mean_free_path_1e-16_ohm_m2": 10.5, "lowest_plasma_frequency_eV": 3.98, "highest_plasma_frequency_eV": 4.49, "resistivity_times_mean_free_path_along_best_axis_1e-16_ohm_m2": 8.83, "resistivity_times_mean_free_path_along_worst_axis_1e-16_ohm_m2": 11.8, "spin_polarisation_of_current_percent": 59}, "ground_state": {"method": "r²SCAN", "program": "dft", "energy_above_hull_meV_per_atom": 45, "magnetic_order": "ferromagnetic"}, "notes_on_the_results": {"notes": ["The plasma frequency is 4.49 eV along b, 4.40 at 4° from a and 3.98 at 4° from the normal to the ab plane, with a root mean square of 4.30.", "The resistivity times λ is 8.83 × 10⁻¹⁶ Ω m² along b, 11.5 at 7° from the normal to the bc plane and 11.8 at 7° from c, with a harmonic mean of 10.5.", "The mean plasma frequency is 3.83 eV for the majority spin and 1.95 eV for the minority spin, which add in squares. In these sums the two spins have 0.19 and 0.74 states per eV and atom, with root-mean-square velocities of 5.88 and 1.49 × 10⁵ m/s. With one relaxation time, the current's spin polarisation is 59%, in favour of the majority spin."]}, "run_times": {"this_property": ["r²SCAN single point with band energies, 45 runs (11 atoms, 768 k-points, spin-polarised): from 38 s (bands at 168 k-points) to 65 s (bands at 396 k-points) on 16 vCPUs, summing to 39 min.", "BoltzTraP2, band interpolation and Boltzmann transport, 3 runs (11 atoms): from 16 s (18 bands, 168 irreducible k-points) to 26 s (19 bands, 482 irreducible k-points) on 4 vCPUs (AMD EPYC), summing to 66 s.", "BoltzTraP2, band interpolation and Boltzmann transport, 2 runs (11 atoms, 19 bands): 44 s (3,724 irreducible k-points) and 4.5 min (9,898 irreducible k-points) on 32 vCPUs.", "Together these used 13 vCPU-hours."]}}